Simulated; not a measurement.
{"formula": "KAmO4", "space_group": "C2/c", "property": "magnetic ground state among collinear orders", "method": {"name": "r²SCAN", "program": "dft", "known_error": "On compounds of Ce, Yb and the actinides in our tests, it told rightly whether a magnet has a net moment or is an antiferromagnet in 29 of 41, and gave moments to 30 of 43 that have no magnetic order."}, "notes": ["The moments are spins alone, and a site's is that within a sphere whose radius is about 0.4 of its atom's shortest bond.", "A label such as O1 counts that element's sites, in the structure's order.", "The values with spin–orbit coupling rest on a further run, with no atom moved and the spins started along c. All the others leave it out.", "Rough estimates, from structures that learned potentials relaxed, put some other structures of this formula higher, and DFT didn't calculate them.", "Nearly all the compounds of Am from which the hull is built are copies of like elements' compounds, so a missing competing phase is likelier than usual.", "A partly filled 5f shell has several states in r²SCAN, and a calculation can end in one that is up to 0.1 eV per atom above the lowest, with another gap and another ranking of the magnetic orders. In our tests against measurement, r²SCAN bound trivalent americium too weakly, by about 0.8 eV for each Am atom, and tetravalent by 0.4. So it can make americium divalent where it really isn't.", "The moments on americium are the spins alone, without the orbital moment, which opposes the spin and is usually as large or larger. The real moments on americium, and their order, may be quite different, or they may vanish.", "r²SCAN puts the filled 5f levels of americium too high and the empty ones too low, so the real gap may be much wider than r²SCAN's, as it was by 1.5 to 2 eV in our tests of three dioxides.", "With spin–orbit coupling a gap in r²SCAN is usually too narrow, so it needn't be nearer the real one than the gap without."], "caution": "Some of these results are doubtful; see the notes after them.", "structure": {"cell": {"a": 12.598, "b": 5.487, "c": 5.759, "beta": 110.89}, "sites": [["K", "4e", 0, 0.201, 0.25], ["Am", "4c", 0.25, 0.25, 0], ["O", "8f", 0.1151, 0.3877, 0.9414], ["O", "8f", 0.1843, -0.0487, 0.1845]], "relaxed_in": "r²SCAN", "starting_structure": "a guess, made by putting other elements into another crystal's structure, with its cell estimated from like compounds, by learned potentials and a fit to DFT's volumes"}, "values": {"magnetic_order": "antiferromagnetic", "kind_of_order_is_decided_in_this_method": false, "net_moment_μB_per_formula_unit": 0.0, "site_moments_μB": {"Am": [2.18, -2.18], "O1": [0.16, -0.16], "O2": [0.21, -0.21]}, "with_spin_orbit": {"sizes_of_spin_moments_μB": {"Am": 1.97, "O": 0.15}}, "without_it_on_the_same_k_points": {"sizes_of_spin_moments_μB": {"Am": 2.18, "O": 0.19}}, "list_of_orders": [{"order": "the ground state's order (spins opposed in none of the Am–Am pairs at 3.98 Å and all at 5.92 Å)", "energy_meV_per_magnetic_atom": -0.6}, {"order": "parallel spins", "energy_meV_per_magnetic_atom": 0}, {"order": "spins opposed in 1/4 of the Am–Am pairs at 3.98 Å and all at 5.92 Å", "energy_meV_per_magnetic_atom": 19.8}, {"order": "spins opposed in half of the Am–Am pairs at 3.98 Å and all at 5.92 Å", "energy_meV_per_magnetic_atom": 38}, {"order": "spins opposed in all of the Am–Am pairs at 3.98 Å and all at 5.92 Å", "energy_meV_per_magnetic_atom": 71}]}, "ground_state": {"method": "r²SCAN", "program": "dft", "energy_above_hull_meV_per_atom": 88}, "notes_on_the_results": {"notes": ["By their coarse meshes of k-points, the list's energies can be several meV off.", "The magnetic order is undecided, since the lowest states are too close to rank with confidence. One of them has a net moment of 2.0 μB per formula unit, and the values are for another. Spins are parallel out to 5.76 Å, and opposed in all of the Am–Am pairs at 5.92 Å and in all at 6.87 Å. The spins form alternating (100) layers, 5.9 Å apart.", "This is the lowest state found from 16 collinear starts. The list's distances and energies, per Am, are from rougher runs with fewer k-points, on the structure relaxed from parallel spins. With the full k-points, and relaxed only where that promised a gain, this state lies 0.6 meV per Am below parallel spins. Relaxing this order promised next to no gain, so its structure is the one to which the parallel start relaxed. The list leaves out further states, from +38 up."]}}